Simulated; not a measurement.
{"formula": "PrCu3Fe4O12", "space_group": "Im-3", "property": "electric field gradients and quadrupole couplings", "method": {"name": "r²SCAN+U (U = 3 eV on Cu and 2.5 eV on Fe)", "program": "our DFT code", "known_error": "In our tests on 74 crystals, none a known magnet or with a U, 83 quadrupole couplings lay typically 10% from the measured ones, but small ones can be far off, and in four salts with nearly degenerate d orbitals Fe's Mössbauer splittings were mostly 1.6 to 3 times too large."}, "notes": ["The gradients are for atoms at rest. Vzz is the tensor's principal value of largest size. A coupling is the size of eQVzz/h, for the isotope's tabulated quadrupole moment Q (Stone, IAEA, INDC(NDS)-0833, 2021).", "The gradients are those of the magnetic state, whose order, uneven filling of the orbitals or slight distortion can give a site a gradient or an asymmetry that the structure's symmetry forbids. Where it makes a site's atoms differ, the largest is given. An NQR line leaves out the hyperfine field of that order, which would split it.", "Any hyperfine field from the 4f moments of Pr is left out.", "The remaining notes are on the crystal's structure and ground state.", "The measured crystal that matches it was made under high pressure, and may be only metastable at normal pressure.", "Pr is calculated as trivalent, with its 4f electrons held in the core, so their moment and levels are left out. Its PAW file is pslibrary's, regenerated with an added f projector that was set by agreement with VASP.", "Pr's filled 4f level can really lie above the anions' bands, and narrow the gap greatly.", "In our tests on oxides, the gap in r²SCAN with a U missed measured ones by 0.5 eV on average, and was about as often too wide as too narrow.", "r²SCAN+U can choose the wrong magnetic order, or give one to a crystal that really has none."], "caution": "Some of these results are doubtful; see the notes after them.", "structure": {"cell": {"a": 7.415}, "sites": [["Pr", "2a", 0, 0, 0], ["Cu", "6b", 0, 0.5, 0.5], ["Fe", "8c", 0.25, 0.25, 0.25], ["O", "24g", 0, 0.1672, 0.3112]], "relaxed_in": "r²SCAN+U (U = 3 eV on Cu and 2.5 eV on Fe)", "starting_structure": "a measured one from the Crystallography Open Database"}, "values": {"sites": {"Pr": {"Vzz_1e21_V_per_m2": 0.0}, "Cu": {"Vzz_1e21_V_per_m2": -13.6, "asymmetry": 0.23, "Vzz_axis": "along ⟨100⟩", "isotope": "63Cu", "quadrupole_coupling_size_MHz": 72.3, "highest_NQR_line_MHz": 36.5}, "Fe": {"Vzz_1e21_V_per_m2": -0.36, "asymmetry": 0.0}, "O": {"Vzz_1e21_V_per_m2": -8.54, "asymmetry": 0.96, "isotope": "17O", "quadrupole_coupling_size_MHz": 5.29, "highest_NQR_line_MHz": 1.41}}}, "ground_state": {"method": "r²SCAN+U", "program": "our DFT code", "energy_above_hull_meV_per_atom": 18, "magnetic_order_without_4f_moments": "antiferromagnetic"}, "notes_on_the_results": {"notes": ["By Löwdin's projections, Cu's d orbitals hold 9.21 electrons, and dxy + dx²−y² − (dxz + dyz)/2 − dz² is −0.69, with z along the axis of Vzz. These counts move charge from anions to cations, so they compare only between sites with like neighbours, and to about 0.03 electron. A positive imbalance makes Vzz more positive, but uneven p orbitals, which aren't counted, often outweigh it.", "Where the asymmetry is near 1, Vzz's sign and axis say little.", "The remaining notes are on the crystal's structure and ground state.", "The electrons with a U may settle in several states, and this is the lowest that a search found in this cell."]}, "run_times": {"this_property": ["Our DFT code, r²SCAN+U single point with electric field gradients (40 atoms, 5×5×5 k-mesh, spin-polarised): 22 s on 16 vCPUs (AMD EPYC).", "Our DFT code, r²SCAN+U single point (40 atoms, 5×5×5 k-mesh, spin-polarised): 35 s on 16 vCPUs (AMD EPYC).", "Together these used 15 vCPU-minutes."]}}